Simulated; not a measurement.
{"formula": "Nb2Mn3Co", "space_group": "R-3m", "property": "relaxed structure and formation energy", "method": {"name": "r²SCAN", "program": "dft", "known_error": "On magnetic metals in our tests, it missed measured formation enthalpies by 0.08 eV per atom and volumes by 2% on average. Its competing phases and elements may have used any of our builds. Put on one zero, their energies agreed within 0.13 meV per atom in nine of ten, but about one magnetic run in fifty ended in another state."}, "notes": ["A learned potential took the relaxation's first steps, and DFT finished it. No distortion of lower symmetry was looked for, except any that an order of spins or orbitals brings, so the crystal may be unstable against one.", "The hull is built from a list of measured and predicted phases of these elements, in the same method. Most of those were relaxed by a learned potential and then loosely by DFT, which in a few left the potential's cell as it was.", "In our tests the cohesive energies of 22 transition metals missed by 0.4 eV per atom on average, and a compound carries its elements' errors in proportion.", "The states at the Fermi level are averaged over about 0.1 eV.", "The formation energy is relative to bcc Nb, antiferromagnetic δ-Mn (lower in r²SCAN than its usual form) and ferromagnetic fcc Co (lower in r²SCAN than its usual form).", "r²SCAN puts the magnetic metals Cr, Fe and Co too low in energy beside many of their compounds, so one that has been made can seem unstable, most of all where that element is among its competing phases. In our tests, the formation energies of CoSb, Co₂P, Zr₂Co, HfCo₂, FeGe, FeSi and Cr₃Si lay about 0.1 to 0.2 eV per atom above measured ones, but those of Pt's alloys with Cr or Fe (CrPt₃, FePt, FePt₃ and Fe₃Pt) lay about as far below.", "r²SCAN can give a metal moments that are too large, or that the real one lacks, and can choose the wrong order."], "caution": "Some of these results are doubtful; see the notes after them.", "values": {"formation_energy_eV_per_atom": -0.053, "energy_above_hull_meV_per_atom": 70, "cohesive_energy_eV_per_atom": 4.6, "band_gap_eV": 0.0, "states_at_fermi_level_per_eV_per_atom": 0.98, "unenhanced_sommerfeld_coefficient_mJ_per_K2_per_mol_of_atoms": 2.31, "density_g_per_cm3": 8.1, "volume_Å3_per_atom": 13.99, "magnetic_order": "antiferromagnetic", "kind_of_order_is_decided_in_this_method": true, "net_moment_μB_per_formula_unit": 0.0, "dimensions_of_bonding": 3, "is_polar": false, "nearest_neighbours_Å": {"Mn–Co": 2.44, "Nb–Mn": 2.86}, "neighbours": {"Nb": "9 Mn (3 at 2.86 and 6 at 2.88 Å), 3 Co at 2.90 Å and 4 Nb (1 at 2.95 and 3 at 3.03 Å)", "Mn": "2 Co at 2.44 Å, 4 Mn at 2.48 Å and 6 Nb (2 at 2.86 and 4 at 2.88 Å) [icosahedron]", "Co": "6 Mn at 2.44 Å and 6 Nb at 2.90 Å [icosahedron]"}, "lowest_mixture_of_other_formulas": [{"formula": "Mn2Co", "space_group": "I4/mmm", "share_of_atoms": 0.5, "formation_energy_eV_per_atom": -0.227, "structure_is_from": "our own calculations"}, {"formula": "NbMn2", "space_group": "Ama2", "share_of_atoms": 0.25, "formation_energy_eV_per_atom": -0.037}, {"formula": "Nb", "share_of_atoms": 0.25}], "energy_above_that_mixture_meV_per_atom": 70}, "structure": {"cell": {"a": 4.951, "c": 11.859}, "sites": [["Nb", "6c", 0, 0, 0.3757], ["Mn", "9d", 0.5, 0, 0.5], ["Co", "3a", 0, 0, 0]], "relaxed_in": "r²SCAN", "before_relaxation": {"source": "a calculated one from the Alexandria database", "space_group": "R-3m", "cell": {"a": 4.724, "c": 12.182}, "sites": [["Nb", "6c", 0, 0, 0.3778], ["Mn", "9d", 0.5, 0, 0.5], ["Co", "3a", 0, 0, 0]]}}, "notes_on_the_results": {"notes": ["Another structure of this formula, one from Alexandria in space group P6_3/mmc, lies 30 meV per atom below the crystal. That structure has a formation energy of −0.083 eV per atom and 14.0 Å³ per atom, and is listed with 12 atoms in its primitive cell. On its own mesh of k-points, that structure's gap is zero in r²SCAN.", "In its magnetic order, a distortion strains the crystal by up to 1.4% and shifts atoms by up to 0.06 Å, which is averaged out in the structure that is given."]}, "run_times": {"relaxation_and_ground_state": ["The learned potential PET-OMat, first guess at the structure, which DFT may not use (6 atoms): 14 s on 4 vCPUs (AMD EPYC).", "r²SCAN single point, 4 runs (6 atoms, spin-polarised): from 8 s (5×5×5 k-mesh) to 15 s (432 k-points, light settings) on 4 vCPUs (AMD EPYC), summing to 49 s.", "r²SCAN relaxation, 5 runs (spin-polarised): from 11 s (6 atoms, 8×8×8 k-mesh, 7 steps) to 53 s (12 atoms, 256 k-points, 8 steps) on 16 vCPUs (AMD EPYC), summing to 2.4 min.", "r²SCAN relaxation, 2 runs (6 atoms, 8×8×8 k-mesh): 6 s (2 steps) and 8 s (7 steps) on 4 vCPUs (AMD EPYC).", "r²SCAN single point, 12 runs: from 4 s (6 atoms, 432 k-points, light settings) to 21 s (12 atoms, 242 k-points, spin-polarised, light settings) on 4 vCPUs (AMD EPYC), summing to 2.2 min.", "r²SCAN single point, 11 runs (spin-polarised): from 13 s (12 atoms, 256 k-points, light settings) to 37 s (12 atoms, 500 k-points) on 16 vCPUs, summing to 3.7 min.", "r²SCAN single point with band energies (12 atoms, 500 k-points, bands at 388 k-points, spin-polarised): 67 s on 16 vCPUs (AMD EPYC).", "Together these used 2.1 vCPU-hours."]}}